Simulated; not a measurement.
{"formula": "FeOCl", "space_group": "Pmmn", "property": "relaxed structure and ground state", "method": {"name": "r²SCAN+D4", "program": "dft", "in_general": "The crystal is relaxed with density functional theory in a plane-wave PAW code, using r²SCAN+D4, with spin. That is r²SCAN, a meta-GGA functional, with the D4 correction for dispersion forces. DFT starts from a learned potential's guess (PET-MAD or PET-OMat) where that lies near the starting structure, and from the starting structure too where the guess goes far. A few collinear magnetic orders are tried wherever a moment survives, and the relaxation keeps the starting symmetry unless such an order lowers it. All this is at 0 K, for perfectly ordered crystals, without zero-point energy, spin–orbit coupling or a Hubbard U. D4 adds an attraction between pairs of atoms, whose strength goes by their elements, their numbers of neighbours and their estimated charges, and a term for triples. For many elements the pairs' strength can change abruptly with the number of neighbours, which put steps of up to 40 meV per atom in the energies of their measured crystals as we scaled the cells. Such steps turned up with Be, Na, Mg, K, Ca, Cr, Mn, Fe, Co, Ni, Rb, Sr, Tc, Ru, Pd, In, Sn, Cs, Ba, Eu, Re, Os, Tl and Pb, though seldom with some of them. Smaller ones, of up to about 7 meV per atom, also turned up with some of the other elements, most often Mo and W."}, "notes": ["The dispersion term of r²SCAN+D4 can change abruptly with an atom's number of neighbours. As we scaled measured crystals' cells, this put steps of up to 39 meV per atom in the energies of some with Fe. We didn't check this crystal or its elements' references for such a step. One could make its cell and energy wrong."], "caution": "Some of these results are doubtful; see the notes after them.", "values": {"volume_Å3_per_atom": 16.31, "density_g_per_cm3": 3.64, "formation_energy_eV_per_atom": -1.476, "band_gap_eV": 1.28, "least_direct_gap_eV": 1.38, "magnetic_order": "antiferromagnetic", "net_spin_moment_μB_per_formula_unit": 0.0, "largest_atomic_spin_moment_μB": 3.73}, "structure": {"origin_choice": 2, "cell": {"a": 3.319, "b": 3.724, "c": 7.919}, "sites": [["Fe", "2a", 0.25, 0.25, 0.1157], ["O", "2b", 0.25, 0.75, 0.048], ["Cl", "2b", 0.25, 0.75, 0.6716]], "relaxed_in": "r²SCAN+D4", "starting_structure": "a measured one from the Crystallography Open Database", "before_relaxation": {"space_group": "Pmmn", "origin_choice": 2, "cell": {"a": 3.302, "b": 3.78, "c": 7.917}, "sites": [["Fe", "2a", 0.25, 0.25, 0.1157], ["O", "2b", 0.25, 0.75, 0.0483], ["Cl", "2b", 0.25, 0.75, 0.67]]}}, "measured": ["Measured at an unlisted temperature: a = 3.302 Å, b = 3.780 Å and c = 7.917 Å (Lind, Acta Crystallographica B 26, 1058, 1970; COD 2106381). The relaxed volume is 0.9% smaller. In the measured cell, the relaxed fractional coordinates put every atom within 0.02 Å of its measured place."], "notes_on_the_results": {"notes": ["Relaxed FeOCl: space group Pmmn, 6 atoms in the primitive cell, 16.31 Å³ per atom, 3.64 g/cm³", "Neighbours: Fe has 4 O (2 at 1.94 and 2 at 2.11 Å) and 2 Cl at 2.36 Å [FeO₄Cl₂ octahedron, angles 80 to 104°]. O has 4 Fe (2 at 1.94 and 2 at 2.11 Å). Cl has 2 Fe at 2.36 Å (89° apart). The shortest Fe–Fe distance is 3.09 Å.", "The strongest bonds, judged by their lengths, form layers, and the shortest contact between those is Cl–Cl at 3.69 Å.", "Formation energy: −1.476 eV per atom, from ferromagnetic bcc Fe (space group Im-3m), O₂ molecules and Cl₂ molecules.", "Magnetism: antiferromagnetic, with no net moment. Spins are opposed in half of the Fe–Fe pairs at 3.09 Å and in all at 3.32 Å. The spins form alternating (110) layers, 2.5 Å apart. The pairs that O bridges at over 140° are Fe–O–Fe at 3.72 Å (148°), all opposed. The moments within atomic spheres, whose radii are about 0.4 of each atom's shortest bond and so grow with it, are Fe ±3.73 μB.", "This is the lowest state found from nine collinear starts. On the structure relaxed from parallel spins, rougher runs with fewer k-points give the states these energies in meV per Fe, by the share of Fe–Fe pairs that are opposed: this order (half at 3.09 Å, all at 3.28 Å, all at 3.84 Å and half at 6.65 Å), −161; half at 3.09 Å, none at 3.28 Å, all at 3.84 Å and half at 6.65 Å, −160; 1/4 at 3.09 Å, half at 3.28 Å, half at 3.84 Å and 3/4 at 6.65 Å, −94; half at 3.09 Å, all at 3.28 Å, none at 3.84 Å and half at 6.65 Å, −40; parallel, 0. With each relaxed and with the full k-points, this state lies 181 meV per Fe below parallel spins. The list leaves out further states, from −31 up.", "By our own fit to the orders' energies, the couplings compete. So a non-collinear order, which this search leaves out, may be lower.", "This order strains the crystal by up to 0.6%, which is averaged out in the structure above.", "Band gap (r²SCAN+D4): 1.28 eV, indirect. The least direct gap is 1.38 eV. That is in the zone of the magnetic cell, which is twice as large as the crystal's primitive cell and folds its bands."], "on_the_method": {"caveats": ["By our own fit to the orders' energies, the couplings compete. So a non-collinear order, which this search leaves out, may be lower."]}}, "run_times": {"this_calculation": ["r²SCAN+D4 single point, 13 runs: from 5 s (6 atoms, 120 k-points, light settings) to 33 s (6 atoms, 384 k-points, spin-polarised) on 4 vCPUs, summing to 3.6 min.", "r²SCAN+D4 single point (24 atoms, 32 k-points, spin-polarised, light settings): 11 s on 16 vCPUs (Intel Xeon).", "r²SCAN+D4 relaxation (6 atoms, 180 k-points, spin-polarised, 11 steps): 4.8 min on 4 vCPUs (Intel Xeon).", "r²SCAN+D4 relaxation, 5 runs (spin-polarised): from 15 s (12 atoms, 192 k-points, 2 steps) to 76 s (12 atoms, 48 k-points, 10 steps) on 16 vCPUs, summing to 3.3 min.", "r²SCAN+D4 single point with band energies, 3 runs (12 atoms, 192 k-points, spin-polarised): from 8 s (bands at 35 k-points) to 20 s (bands at 30 k-points) on 16 vCPUs (AMD EPYC), summing to 41 s.", "Together these used 1.7 vCPU-hours."]}}